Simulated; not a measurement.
{"formula": "BaAg2PdF6", "space_group": "C2/m", "property": "band gap", "method": {"name": "HSE06, without phonons or spin–orbit coupling, but for the values that name the coupling", "program": "dft", "known_error": "We have no test on such crystals, and in our tests on nine compounds of Pd, Pt or Ir without moments, none an oxide, fluoride or chloride, HSE06 missed the measured gap by 0.3 eV on average, either way."}, "notes": ["If this gap lies between the filled and the empty d levels of Pd, excitations within that shell can absorb light far below it.", "HSE06's band edges were sought on its k-mesh, at points where the ground state's bands lie at or near their edges, and where its own levels pointed to a narrower gap. So a place that symmetry doesn't fix is usually taken from those bands, and is only rough.", "Coordinates of k are in the reciprocal axes of the conventional cell."], "structure": {"cell": {"a": 9.145, "b": 5.772, "c": 6.689, "beta": 114.13}, "sites": [["Ag", "4i", 0.213, 0, 0.6998], ["Ba", "2a", 0, 0, 0], ["Pd", "2d", 0, 0.5, 0.5], ["F", "4e", 0.25, 0.25, 0], ["F", "8j", 0.0815, 0.2552, 0.3659]], "relaxed_in": "r²SCAN", "starting_structure": "a calculated one from the Alexandria database"}, "values": {"band_gap_eV": 3.29, "gap_type": "indirect", "valence_top_at": "zone-boundary point k = (0, 0, 0.5)", "conduction_bottom_at": "near k = (0.04, 0.52, −0.5)", "least_direct_gap_eV": 3.58, "least_direct_gap_at": "Γ", "band_gap_with_spin_orbit_eV": 3.26}, "ground_state": {"method": "r²SCAN", "program": "dft", "energy_above_hull_meV_per_atom": 66, "band_gap_eV": 1.51, "magnetic_order": "none"}, "notes_on_the_results": {"notes": ["The gap with spin–orbit coupling is HSE06's, less the 0.03 eV that the coupling takes from the gap in r²SCAN on this structure."]}, "run_times": {"this_property": ["HSE06 single point with band energies (10 atoms, 60 k-points, bands at 5 k-points): 21 s on 16 vCPUs (AMD EPYC).", "r²SCAN+SOC single point with band energies (10 atoms, 60 k-points, with a search for the band edges over many further k-points): 17 s on 16 vCPUs (AMD EPYC).", "Together these used 10 vCPU-minutes.", "Of these, the runs added for a study of the band edges with spin–orbit coupling (methods run: r²SCAN+SOC) used 4.5 vCPU-minutes.", "A calculation may also rest on runs that weren't added for it."]}}